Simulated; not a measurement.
{"formula": "YFe4B4", "space_group": "P4_2/n", "property": "Bader charges", "method": {"name": "r²SCAN, with Bader's analysis of the density", "program": "our DFT code", "known_error": "In our tests on over 100 crystals, our DFT code's and VASP's mean charges of an element differed by 0.01 e in the median, and by about 0.3 e at most, in perchlorates, where our DFT code's match a calculation with all the electrons."}, "notes": ["A Bader charge is not an oxidation state: in a salt it's usually smaller, and in an alloy it also counts how the atoms share the space.", "Our own script averages the atoms' charges, and gives any maximum of the density on a bond between two like atoms of a non-metal or metalloid to those atoms.", "Electrons between the atoms, as in an electride, count as an atom's unless the density has a maximum there.", "The remaining notes are on the crystal's structure and ground state.", "r²SCAN puts the magnetic metals Cr, Fe and Co too low in energy beside many of their compounds, so one that has been made can seem unstable, most of all where that element is among its competing phases.", "r²SCAN can give a metal moments that are too large, or that the real one lacks, and can choose the wrong order."], "caution": "The crystal's structure or ground state is in some doubt; see the notes after the results.", "values": {"mean_charges_e": {"Y": 1.78, "Fe": 0.25, "B": -0.69}, "mean_basin_volumes_Å3": {"Y": 14.0, "Fe": 10.5, "B": 9.7}}, "structure": {"origin_choice": 2, "cell": {"a": 6.989, "c": 3.872}, "sites": [["Y", "2a", 0.25, 0.25, 0.25], ["Fe", "8g", 0.1154, 0.6309, 0.1331], ["B", "8g", 0.0536, 0.9187, 0.138]], "relaxed_in": "r²SCAN", "starting_structure": "a calculated one from the Alexandria database"}, "ground_state": {"method": "r²SCAN", "program": "our DFT code", "energy_above_hull_meV_per_atom": 40, "magnetic_order": "antiferromagnetic"}, "notes_on_the_results": {"notes": ["The remaining notes are on the crystal's structure and ground state.", "Learned potentials relaxed some other structures of this formula and put them higher, and DFT didn't calculate them, so one may still be lower."]}, "run_times": {"this_property": ["Our DFT code, r²SCAN single point with Bader charges (36 atoms, 256 k-points, spin-polarised): 2.1 min on 16 vCPUs (Intel Xeon)."]}}